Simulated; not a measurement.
{"formula": "Cs6OS2", "space_group": "P2_1/c", "property": "Bader charges", "method": {"name": "r²SCAN+rVV10, with Bader's analysis of the density", "program": "our DFT code", "known_error": "In our tests on over 100 crystals, our DFT code's and VASP's mean charges of an element differed by 0.01 e in the median, and by about 0.3 e at most, in perchlorates, where our DFT code's match a calculation with all the electrons."}, "notes": ["A Bader charge is not an oxidation state: in a salt it's usually smaller, and in an alloy it also counts how the atoms share the space.", "Our own script averages the atoms' charges, and gives any maximum of the density on a bond between two like atoms of a non-metal or metalloid to those atoms.", "The remaining notes are on the crystal's structure and ground state.", "The gap in r²SCAN+rVV10 is typically 20 to 30% too narrow, by our tests."], "caution": "The crystal's structure or ground state is in some doubt; see the notes after the results.", "values": {"mean_charges_e": {"Cs": 0.73, "O": -1.41, "S": -1.49}, "mean_basin_volumes_Å3": {"Cs": 37.1, "O": 16.4, "S": 43.5}}, "structure": {"cell": {"a": 7.678, "b": 7.801, "c": 13.308, "beta": 125.03}, "sites": [["Cs", "4e", 0.1837, 0.0077, 0.2471], ["Cs", "4e", 0.2348, 0.7103, 0.032], ["Cs", "4e", 0.3256, 0.2031, 0.0364], ["O", "2a", 0, 0, 0], ["S", "4e", 0.2611, 0.0468, 0.7505]], "relaxed_in": "r²SCAN+rVV10", "starting_structure": "a calculated one from the Alexandria database"}, "ground_state": {"method": "r²SCAN+rVV10", "program": "our DFT code", "energy_above_hull_meV_per_atom": 6, "magnetic_order": "none"}, "notes_on_the_results": {"notes": ["The remaining notes are on the crystal's structure and ground state.", "The crystal's relaxation moved far from the starting structure."]}, "run_times": {"this_property": ["Our DFT code, r²SCAN+rVV10 single point with Bader charges (18 atoms, 75 k-points): 27 s on 16 vCPUs (Intel Xeon)."]}}